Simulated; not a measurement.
{"formula": "C10H10Cl2N2O4", "space_group": "P2_1/c", "property": "refractive index and optical absorption", "method": {"name": "r²SCAN+rVV10 by independent particles, moved to HSE06's gap, without excitons, local fields, phonons or spin–orbit coupling", "program": "dft", "known_error": "In our tests on three crystals of molecules or rare-gas atoms the refractive index was 6 to 9% too high, partly because their relaxed cells are denser than the measured ones."}, "notes": ["Local fields, which are strong in a molecule or a molecular ion, would lower the index most along its bonds, and can halve the birefringence, though they hardly changed a carbonate's.", "The onsets rest on HSE06's gap, which is too narrow in such crystals, and leave out excitons, which lower a real edge and so take back much of that error, or reverse it. In our two tests, that gap lay 0.3 and 0.4 eV above the measured edge of absorption.", "Coordinates of k are in the reciprocal axes of the conventional cell.", "The remaining notes are on the crystal's structure and ground state.", "In a crystal of molecules, the gap in r²SCAN+rVV10 was typically 35 to 45% narrower than by G₀W₀ in our tests."], "structure": {"cell": {"a": 8.805, "b": 5.084, "c": 12.632, "beta": 112.86}, "sites": [["C", "4e", 0.0237, 0.197, 0.434], ["C", "4e", 0.1185, 0.5465, 0.109], ["C", "4e", 0.144, 0.1564, 0.5438], ["C", "4e", 0.3727, 0.5995, 0.8951], ["C", "4e", 0.4694, 0.1439, 0.3953], ["H", "4e", 0.2104, 0.5828, 0.194], ["H", "4e", 0.242, 0.5466, 0.8584], ["H", "4e", 0.3362, 0.203, 0.1681], ["H", "4e", 0.3478, 0.6177, 0.5117], ["H", "4e", 0.3946, 0.7381, 0.8361], ["O", "4e", 0.2784, 0.187, 0.0829], ["O", "4e", 0.4403, 0.2333, 0.8043], ["N", "4e", 0.4141, 0.722, 0.0063], ["Cl", "4e", 0.0536, 0.0562, 0.8494]], "relaxed_in": "r²SCAN+rVV10", "starting_structure": "a measured one from the Crystallography Open Database"}, "values": {"refractive_index_at_long_wavelengths": 1.8, "electronic_permittivity": 3.24, "refractive_index_at_589_nm": 1.84, "refractive_index_at_589_nm_by_polarisation": {"at 15° from a": 1.74, "along b": 1.82, "at 38° from c": 1.96}, "birefringence_at_long_wavelengths": 0.207, "birefringence_at_589_nm": 0.228, "abbe_number": 25, "onset_of_direct_absorption_at_1_per_μm_eV": 4.34, "onset_above_band_gap_eV": 0.16, "onset_of_direct_absorption_at_10_per_μm_eV": 4.36, "direct_absorption_at_589_nm_per_μm": 0, "efficiency_of_an_ideal_solar_cell_0.5_μm_thick_by_direct_absorption_percent": 0.0}, "ground_state": {"method": "r²SCAN+rVV10", "program": "dft", "energy_above_hull_meV_per_atom": 241, "magnetic_order": "none"}, "notes_on_the_results": {"notes": ["Every transition is moved up by 0.83 eV, which makes the least direct gap 4.34 eV, as in HSE06. The band gap in HSE06 is 4.18 eV, and without phonons nothing is absorbed between the two.", "The transition across r²SCAN+rVV10's least direct gap, at a point near k = (0, 0.41, 0.03), is weak: its Kane energy 2|p|²/m is 0.50 eV, as a mean over polarisations. The first transition at that point whose mean Kane energy is 1 eV or more lies 1.08 eV higher. But absorption is strong just above that gap, so the transition across the least direct gap doesn't describe the edge.", "The polarisations' onsets lie close together: their spread, from where one reaches 1 per μm to where all do, is 0.03 eV.", "Up to 11 eV, the mean ε₂, smoothed by 0.1 eV, has peaks of 2.3 at 4.5 eV, 3.2 at 5.4 eV, 3.1 at 6.3 eV and 2.3 at 9.8 eV."]}, "run_times": {"this_property": ["HSE06 single point with band energies (56 atoms, 12 k-points, bands at 7 k-points): 45 s on 16 vCPUs (Intel Xeon).", "r²SCAN+rVV10 single point with independent-particle optics (56 atoms, 36 k-points, 18-point k-mesh for the optics, 228 bands, k·p interpolation between the k-points): 39 s on 16 vCPUs (Intel Xeon).", "r²SCAN+rVV10 single point with independent-particle optics (56 atoms, 36 k-points, 1 k-point for the optics, 83 empty bands): 27 s on 16 vCPUs (Intel Xeon).", "Together these used 30 vCPU-minutes."]}}